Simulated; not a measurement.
{"conductor": "Ag (fcc)", "space_group": "Fm-3m (225)", "shape": "a free-standing (111) film", "atoms_in_the_bare_cut's_repeat": "Ag8", "nominal_thickness_nm_at_r²SCAN's_lattice": 1.9, "series": ["The (111) films of Ag (fcc)", "Conductors' bare films of about 1.8 nm in thickness"], "about": "The ballistic conductance counts the channels that are open along the current, with the atoms at rest. It's the most that this perfect periodic structure could pass, with ideal contacts, and isn't a resistivity: a real line conducts far less once it's longer than a mean free path, and roughness can scatter its surface's states most.", "method": "Plane-wave PAW DFT in VASP, in r²SCAN, PBEsol, RPBE and PBEsol+SOC, at 450 eV, with the datasets Ag, about 15 Å of vacuum and no dipole correction. The structure is r²SCAN's, and in PBEsol and RPBE it's scaled evenly to that method's own bulk volume, without being relaxed again. PBEsol+SOC adds spin–orbit coupling to PBEsol's converged potential, without further self-consistency. The self-consistent run, which gives the work function, has a Gaussian smearing of 0.06 eV, and k-points that span 105 Å or more. In its fixed potential we took the bands and their slopes at 978 k-points in r²SCAN, on a mesh that is 3 times as fine near the Fermi level. Our own script then continued each level linearly across its cell of that mesh, found the chemical potential at 300 K, and averaged the number of open channels over the electrons' energies. The bulk's values are calculated likewise, along the same direction. The nominal thickness is that of a layer that holds the conductor's atoms at the bulk's mean volume for an atom. The excess energy is at 0 K, over as much of the bulk crystal as its atoms make. 1 fΩ m² is 10⁻¹⁵ Ω m², and one quantum is 77.5 µS.", "structure_found_by": "It's a flat cut through the crystal. It keeps r²SCAN's bulk lattice along its plane, in the shortest repeat. PBEsol relaxed all its atoms, both as cut and from a shaken start with no symmetry. The shaken one ended no lower, to within 5 meV, so r²SCAN then relaxed the other. Longer repeats and other packings weren't searched, so it needn't be the lowest form, and a real film might reconstruct or break up. r²SCAN's relaxation has 0.1 eV of smearing, and k-points that span 40 Å or more. With those it also tried a start with parallel moments and one with mixed signs. No moment of 0.1 μB stayed that lowers the cell by 3 meV, so the final runs start with no spin.", "tests": "Our sums gave free electrons' exact conductance within 1% in one, two and three dimensions, but they can miscount at a node or a small gap, usually upwards, unless the mesh there is very fine. Several metals' bulk conductances are within about 1% of those that a second code, our DFT code, gave by another method, and CoSi's and CuAl2's within 3%. A finer mesh moved most tested bulks' by at most about 1%. In seven films, of Cu, Ru, Mo, NiAl, MoP, CoSi and NbAs, a cutoff of 600 eV, 5 Å more vacuum, denser k-points or a finer mesh for the bands moved r²SCAN's conductance by at most 1.1%, its excess energy by 0.4% and its work function by 0.03 eV (0.7%). ", "lab_check": "The conductance hasn't been checked against measurements. The work functions missed our check, on 24 clean faces of ten elements, in films of 1.5 nm or more, against Derry, Kern and Worth's recommended values (as arXiv:1902.07811 quotes them). On average r²SCAN's were 0.28 eV (5.9%) off, PBEsol's 0.20 eV (4.2%) and RPBE's 0.41 eV (8.7%), mostly too low, where our mark was 5%. Their changes between faces were 38 to 43% off, against a mark of 35%, though about 89% had the right sign.", "results": {"r²SCAN": {"ballistic_conductance_along": {"[10-1]": {"in_quanta_of_2e2_over_h_per_nm_of_width": 22.1, "per_area_of_the_cross_section_per_fOhm_m2": 0.904, "the_bulk's_per_fOhm_m2": 0.907, "over_the_bulk's": 0.996, "quanta_with_the_chemical_potential_shifted_by_eV": {"-0.2": 21.6, "-0.1": 21.9, "+0.1": 22.3, "+0.2": 22.5}, "conductivity_over_the_bulk's_if_all_states_had_one_lifetime": 0.96}, "[1-21]": {"in_quanta_of_2e2_over_h_per_nm_of_width": 20.8, "per_area_of_the_cross_section_per_fOhm_m2": 0.851, "the_bulk's_per_fOhm_m2": 0.868, "over_the_bulk's": 0.981, "quanta_with_the_chemical_potential_shifted_by_eV": {"-0.2": 20.4, "-0.1": 20.7, "+0.1": 21.0, "+0.2": 21.1}, "conductivity_over_the_bulk's_if_all_states_had_one_lifetime": 0.96}}, "density_of_states_at_the_chemical_potential_per_eV_and_atom_of_the_conductor": 0.265, "the_bulk's_density_of_states": 0.258, "work_function_eV": 4.37, "excess_energy_eV_per_atom": 0.104, "excess_energy_per_nominal_surface_J_m2": 0.91}, "PBEsol": {"lengths_scaled_by": 0.9872, "ballistic_conductance_along": {"[10-1]": {"in_quanta_of_2e2_over_h_per_nm_of_width": 22.5, "per_area_of_the_cross_section_per_fOhm_m2": 0.931, "the_bulk's_per_fOhm_m2": 0.925, "over_the_bulk's": 1.01, "quanta_with_the_chemical_potential_shifted_by_eV": {"-0.2": 21.7, "-0.1": 22.1, "+0.1": 22.8, "+0.2": 22.7}, "conductivity_over_the_bulk's_if_all_states_had_one_lifetime": 0.952}, "[1-21]": {"in_quanta_of_2e2_over_h_per_nm_of_width": 21.0, "per_area_of_the_cross_section_per_fOhm_m2": 0.87, "the_bulk's_per_fOhm_m2": 0.886, "over_the_bulk's": 0.982, "quanta_with_the_chemical_potential_shifted_by_eV": {"-0.2": 20.3, "-0.1": 20.6, "+0.1": 21.3, "+0.2": 21.2}, "conductivity_over_the_bulk's_if_all_states_had_one_lifetime": 0.952}}, "density_of_states_at_the_chemical_potential_per_eV_and_atom_of_the_conductor": 0.284, "the_bulk's_density_of_states": 0.262, "work_function_eV": 4.55, "excess_energy_eV_per_atom": 0.112, "excess_energy_per_nominal_surface_J_m2": 1.01}, "RPBE": {"lengths_scaled_by": 1.0253, "ballistic_conductance_along": {"[10-1]": {"in_quanta_of_2e2_over_h_per_nm_of_width": 21.7, "per_area_of_the_cross_section_per_fOhm_m2": 0.864, "the_bulk's_per_fOhm_m2": 0.867, "over_the_bulk's": 0.997, "quanta_with_the_chemical_potential_shifted_by_eV": {"-0.2": 20.9, "-0.1": 21.5, "+0.1": 21.9, "+0.2": 22.0}, "conductivity_over_the_bulk's_if_all_states_had_one_lifetime": 0.967}, "[1-21]": {"in_quanta_of_2e2_over_h_per_nm_of_width": 20.5, "per_area_of_the_cross_section_per_fOhm_m2": 0.818, "the_bulk's_per_fOhm_m2": 0.829, "over_the_bulk's": 0.987, "quanta_with_the_chemical_potential_shifted_by_eV": {"-0.2": 19.8, "-0.1": 20.4, "+0.1": 20.7, "+0.2": 20.8}, "conductivity_over_the_bulk's_if_all_states_had_one_lifetime": 0.967}}, "density_of_states_at_the_chemical_potential_per_eV_and_atom_of_the_conductor": 0.293, "the_bulk's_density_of_states": 0.284, "work_function_eV": 4.18, "excess_energy_eV_per_atom": 0.066, "excess_energy_per_nominal_surface_J_m2": 0.55}, "PBEsol+SOC": {"lengths_scaled_by": 0.9872, "ballistic_conductance_along": {"[10-1]": {"in_quanta_of_2e2_over_h_per_nm_of_width": 22.5, "per_area_of_the_cross_section_per_fOhm_m2": 0.932, "the_bulk's_per_fOhm_m2": 0.925, "over_the_bulk's": 1.01, "quanta_with_the_chemical_potential_shifted_by_eV": {"-0.2": 21.7, "-0.1": 22.1, "+0.1": 22.8, "+0.2": 22.7}, "conductivity_over_the_bulk's_if_all_states_had_one_lifetime": 0.952}, "[1-21]": {"in_quanta_of_2e2_over_h_per_nm_of_width": 21.0, "per_area_of_the_cross_section_per_fOhm_m2": 0.87, "the_bulk's_per_fOhm_m2": 0.885, "over_the_bulk's": 0.983, "quanta_with_the_chemical_potential_shifted_by_eV": {"-0.2": 20.3, "-0.1": 20.6, "+0.1": 21.3, "+0.2": 21.1}, "conductivity_over_the_bulk's_if_all_states_had_one_lifetime": 0.952}}, "density_of_states_at_the_chemical_potential_per_eV_and_atom_of_the_conductor": 0.286, "the_bulk's_density_of_states": 0.263}}, "agreement_on_the_conductance_per_area": {"[10-1]": {"range_across_methods_as_percent_of_their_mean": 7, "it_is": "within 3% of the bulk's in at least one method"}, "[1-21]": {"range_across_methods_as_percent_of_their_mean": 6, "it_is": "within 3% of the bulk's in at least one method"}}, "inside_the_film": {"about": "In r²SCAN. The shares of the conductance along [10-1] weigh each state by its projections on the atoms' spheres, which favour d orbitals.", "layers": 8, "spacings_of_the_top_layers_in_the_bulk_and_here_A": [[2.37, 2.349], [2.37, 2.352], [2.37, 2.354]], "percent_of_the_conductance_by_layer_from_the_top": [["Ag", 12.6], ["Ag", 12.4], ["Ag", 12.5], ["Ag", 12.5], ["Ag", 12.5], ["Ag", 12.5], ["Ag", 12.4], ["Ag", 12.6]]}, "structure_in_r²SCAN": {"repeat_A": [[2.9027, 0.0, 0.0], [1.4514, 2.5138, 0.0]], "currents'_directions": {"[10-1]": [1.0, 0.0, 0.0], "[1-21]": [0.0, -1.0, 0.0]}, "atoms_A": [["Ag", 1.451, 0.838, 7.564], ["Ag", 0.0, 0.0, 9.913], ["Ag", 2.903, 1.676, 12.265], ["Ag", 1.451, 0.838, 14.618], ["Ag", 0.0, 0.0, 16.982], ["Ag", 2.903, 1.676, 19.335], ["Ag", 1.451, 0.838, 21.687], ["Ag", 0.0, 0.0, 24.036]]}, "run_times": ["r²SCAN relaxation of a bulk crystal, in VASP (1 atoms): 16 s on 16 vCPUs (Intel Xeon).", "r²SCAN bands of a bulk crystal, in VASP (1 atoms): 154 s on 16 vCPUs (AMD EPYC).", "PBEsol relaxation of a bulk crystal, in VASP, 2 runs (1 atoms): 5 to 8 s each on 16 vCPUs (Intel Xeon).", "PBEsol bands of a bulk crystal, in VASP (1 atoms): 69 s on 16 vCPUs (AMD EPYC).", "RPBE relaxation of a bulk crystal, in VASP, 2 runs (1 atoms): 6 to 12 s each on 16 vCPUs (Intel Xeon).", "RPBE bands of a bulk crystal, in VASP (1 atoms): 113 s on 16 vCPUs (Intel Xeon).", "PBEsol bands with spin–orbit coupling of a bulk crystal, in VASP (1 atoms): 325 s on 16 vCPUs (Intel Xeon).", "PBEsol relaxation of a film, in VASP, 2 runs (8 atoms): 154 to 453 s each on 16 vCPUs (AMD EPYC).", "r²SCAN relaxation of a film, in VASP (8 atoms): 286 s on 16 vCPUs (Intel Xeon).", "r²SCAN single point of a film, in VASP, 2 runs (8 atoms): 168 to 171 s each on 16 vCPUs (AMD EPYC, Intel Xeon).", "r²SCAN bands of a film, in VASP (8 atoms): 2,291 s on 16 vCPUs (Intel Xeon).", "r²SCAN single point of a bulk crystal, in VASP (1 atoms): 369 s on 16 vCPUs (AMD EPYC).", "PBEsol bands of a film, in VASP (8 atoms): 1,048 s on 16 vCPUs (Intel Xeon).", "PBEsol single point of a bulk crystal, in VASP (1 atoms): 97 s on 16 vCPUs (Intel Xeon).", "RPBE bands of a film, in VASP (8 atoms): 1,719 s on 16 vCPUs (AMD EPYC).", "RPBE single point of a bulk crystal, in VASP (1 atoms): 192 s on 16 vCPUs (AMD EPYC).", "PBEsol bands with spin–orbit coupling of a film, in VASP (8 atoms): 4,516 s on 16 vCPUs (AMD EPYC)."]}